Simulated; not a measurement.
{"formula": "TaWCr2", "space_group": "Fm-3m", "property": "Bader charges", "method": {"name": "r²SCAN, with Bader's analysis of the density", "program": "our DFT code", "known_error": "In our tests on over 100 crystals, our DFT code's and VASP's mean charges of an element differed by 0.01 e in the median, and by about 0.3 e at most, in perchlorates, where our DFT code's match a calculation with all the electrons."}, "notes": ["A Bader charge is not an oxidation state: in a salt it's usually smaller, and in an alloy it also counts how the atoms share the space.", "Our own script averages the atoms' charges, and gives any maximum of the density on a bond between two like atoms of a non-metal or metalloid to those atoms.", "Electrons between the atoms, as in an electride, count as an atom's unless the density has a maximum there.", "The values leave out spin–orbit coupling.", "The remaining notes are on the crystal's structure and ground state.", "r²SCAN puts the magnetic metals Cr, Fe and Co too low in energy beside many of their compounds, so one that has been made can seem unstable, most of all where that element is among its competing phases."], "values": {"mean_charges_e": {"Ta": 0.58, "W": -0.58, "Cr": 0.0}, "mean_basin_volumes_Å3": {"Ta": 14.7, "W": 18.1, "Cr": 11.8}}, "structure": {"cell": {"a": 6.087}, "sites": [["Ta", "4a", 0, 0, 0], ["W", "4b", 0.5, 0.5, 0.5], ["Cr", "8c", 0.25, 0.25, 0.25]], "relaxed_in": "r²SCAN", "starting_structure": "a calculated one from the Alexandria database"}, "ground_state": {"method": "r²SCAN", "program": "our DFT code", "energy_above_hull_meV_per_atom": 142, "magnetic_order": "none"}, "run_times": {"this_property": ["Our DFT code, r²SCAN single point with Bader charges (4 atoms, 16×16×16 k-mesh): 10 s on 4 vCPUs (AMD EPYC)."]}}